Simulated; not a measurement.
{"formula": "Ba2AgP", "space_group": "R-3m", "property": "effective masses", "method": {"name": "r²SCAN+rVV10 without spin–orbit coupling or phonons, as the bare bands' conductivity masses, averaged over each edge's carriers at 300 K", "program": "The DFT code and BoltzTraP2 26.3.1", "known_error": "In our tests against HSE06 with spin–orbit coupling, r²SCAN's mean masses were 8% off for the electrons of 12 semiconductors and 13% off for the holes of nine, which were mostly too light."}, "notes": ["A carrier's mass is the harmonic mean over directions.", "The distance to the next band is the least at one k-point, among the states within 0.1 eV of the edge.", "Coordinates of k are in the reciprocal axes of the conventional cell."], "caution": "The crystal's structure or ground state is in some doubt; see the notes after the results.", "structure": {"cell": {"a": 4.685, "c": 23.815}, "sites": [["Ba", "6c", 0, 0, 0.2371], ["Ag", "3a", 0, 0, 0], ["P", "3b", 0, 0, 0.5]], "relaxed_in": "r²SCAN+rVV10", "starting_structure": "a calculated one from the Alexandria database"}, "values": {"electron_mass_mₑ": 0.37, "electron_masses_by_direction_mₑ": {"in the ab plane": 0.35, "along c": 0.41}, "electron_density_of_states_mass_mₑ": 0.83, "effective_density_of_conduction_states_at_300_K_per_cm3": 1.9e+19, "conduction_bottom_at": "zone-boundary point k = (0.5, 0, 0.5)", "distance_to_the_next_conduction_band_eV": 0.83, "hole_mass_mₑ": 1.6, "hole_masses_by_direction_mₑ": {"in the ab plane": 1.5, "along c": 1.8}, "hole_density_of_states_mass_mₑ": 4.6, "effective_density_of_valence_states_at_300_K_per_cm3": 2.5e+20, "valence_top_at": "near k = (0.24, 0.24, 1.5)", "distance_to_the_next_valence_band_eV": 0.09}, "ground_state": {"method": "r²SCAN+rVV10", "program": "dft", "energy_above_hull_meV_per_atom": 129, "magnetic_order": "none"}, "notes_on_the_results": {"notes": ["The remaining notes are on the crystal's structure and ground state.", "At its size, the gap in r²SCAN+rVV10 is typically 20 to 40% too narrow, by our tests, and can be under half the real one."]}, "run_times": {"this_property": ["r²SCAN+rVV10 single point with band energies, 3 runs (4 atoms, 196 k-points): from 7 s (bands at 1 k-point) to 9 s (bands at 162 k-points) on 4 vCPUs (AMD EPYC), summing to 25 s.", "r²SCAN+rVV10 single point with band energies, 4 runs (4 atoms, 196 k-points): from 7 s (bands at 262 k-points) to 10 s (bands at 320 k-points) on 16 vCPUs (AMD EPYC), summing to 32 s.", "BoltzTraP2, band interpolation and Boltzmann transport (4 atoms, 4 bands, 709 irreducible k-points): 37 s on 4 vCPUs (AMD EPYC).", "Together these used 13 vCPU-minutes."]}}